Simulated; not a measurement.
{"formula": "Sc2In4O9", "space_group": "P-3c1", "property": "point defect", "of": {"defect": "In on Sc's site"}, "method": {"name": "HSE06 supercell at one k-point, with the atoms held where r²SCAN left them after a search in PBEsol, and corrected for its size", "program": "VASP 6.6.1, with our DFT code for the band gap and the permittivities, and pydefect 0.10.1 for the correction", "known_error": "This sort of defect wasn't checked systematically, but donors' levels deeper than 0.1 eV were 0.3 eV from measured ones on average, and anion vacancies' 0.5 eV."}, "notes": ["Charges from +2 to −2 were calculated, in a supercell of 120 atoms whose images lie 10.9 Å apart. There, at one mean-value k-point, away from Γ, VASP relaxed 16 defect structures with PBEsol, and then, with r²SCAN, the best at each charge that the defect held. A relaxation stops, often at its first step in the second functional, once it is predicted to gain under 4 meV more in the first or 8 meV in the second, and that gain is counted. One that runs out of steps may have up to 50 meV left. The size correction (after Kumagai and Oba) uses a static permittivity of 13.3 to 15.8 by axis.", "An electron that might trap itself beside it wasn't sought.", "The remaining notes are on the crystal's structure and ground state.", "The gap in r²SCAN is typically 20 to 30% too narrow, by our tests."], "caution": "Some of these results are doubtful; see the notes after them.", "structure": {"cell": {"a": 5.441, "c": 14.524}, "sites": [["Sc", "4c", 0, 0, 0.1448], ["In", "4d", "1/3", "2/3", 0.0233], ["In", "4d", "1/3", "2/3", 0.3096], ["O", "6f", 0.2903, 0, 0.25], ["O", "12g", 0.0359, 0.3604, 0.9161]], "relaxed_in": "r²SCAN", "starting_structure": "a calculated one from the Alexandria database"}, "values": {"stable_charges": null, "transition_levels": null}, "ground_state": {"method": "r²SCAN", "program": "our DFT code", "energy_above_hull_meV_per_atom": 41, "magnetic_order": "none"}, "notes_on_the_results": {"notes": ["VASP then ran HSE06 on two of the defect's structures and on the perfect cell, with the atoms held. Those are the states that were stable in r²SCAN or might become so, and the hybrid hasn't tested any other charge. The valence-band top is the perfect cell's highest level, moved by r²SCAN's step from its k-point to the true top, and the gap of 4.0 eV is HSE06's by our DFT code.", "Its levels in HSE06 aren't settled, since the study in r²SCAN, with self-interaction taken out, traps a hole on it, and the hybrid binds it less than that study does, and by under 0.6 eV if at all, on a structure from that study.", "Counting from the valence-band top, the study from r²SCAN's energies, in the same gap, has (+1/0) at 0.30 eV. That study's energy at a charge of +1 isn't plain r²SCAN's, whose self-interaction tends to spread a carrier. The trapped hole's energy is taken from its orbital, as calculated in the same structure without that carrier. Not all of that study's levels are settled.", "These further numbers aren't settled. By HSE06's own states, at +1 and 0, (+1/0) lies 0.03 eV above the valence-band top."]}, "run_times": {"this_property": ["Our DFT code, r²SCAN single point (30 atoms, 36 k-points): 14 s on 4 vCPUs (Intel Xeon).", "Our DFT code, HSE06 single point with band energies (30 atoms, 36 k-points, bands at 2 k-points): 3.5 min on 16 vCPUs (Intel Xeon).", "Our DFT code, r²SCAN single point with band energies (30 atoms, 54 k-points, bands at 4 k-points): 11 s on 4 vCPUs (Intel Xeon 6975P-C).", "Our DFT code, r²SCAN DFPT Γ-point phonons, permittivity and Born charges with their ground state (30 atoms, 36 k-points, further k-points of its own for the field's response): 2.0 min on 16 vCPUs (Intel Xeon).", "pydefect, finite-size charge corrections, 20 runs: 2 to 7 s each on 4 vCPUs (AMD EPYC), summing to 58 s.", "Its runs, timed or not, include those on the perfect crystal, and the semilocal search for the defect's structures."]}}